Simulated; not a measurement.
{"formula": "CaTiF6", "space_group": "R-3", "property": "infrared spectrum", "method": {"name": "r²SCAN, from the harmonic vibrations at Γ and the Born charges", "program": "dft", "known_error": "In our tests of r²SCAN on 200 measured infrared and Raman lines of 41 crystals, half of the frequencies were within 1.6% and nine in ten within 7%, soft ones worst, but no intensity was compared with a measurement."}, "notes": ["By symmetry, the optical modes are 3Ag + 3Eg, seen in Raman spectra alone; and 4Au + 4Eu, seen in infrared spectra alone.", "Only a few kinds of bond are examined in naming a mode's motion, so it may also stretch others.", "The lines are at their harmonic, transverse frequencies. Stability away from Γ wasn't calculated. Intensities are areas, averaged over directions and for a mole of the formula as it's written. A relative one has the largest as 100, and is null where symmetry forbids the line. Brackets give the direction of the field that is absorbed. Only the main shares of the kinetic energy are given.", "The remaining notes are on the crystal's structure and ground state.", "The gap of a halide in r²SCAN is typically 25 to 35% too narrow, by our tests."], "values": {"infrared_active_lines": 8, "strongest_line_cm-1": 546, "its_intensity_km_per_mol": 1813, "total_intensity_km_per_mol": 3707, "highest_polar_longitudinal_frequency_cm-1": 703, "lines": [{"frequency_cm-1": 55, "symmetry": "Eg", "relative_intensity": null, "raman_active": true, "kinetic_energy": "F 100%", "motion": "turns TiF₆ groups"}, {"frequency_cm-1": 103, "symmetry": "Ag", "relative_intensity": null, "raman_active": true, "kinetic_energy": "F 100%", "motion": "turns TiF₆ groups"}, {"frequency_cm-1": 140, "symmetry": "Eu (⊥ c)", "relative_intensity": 1, "raman_active": false, "kinetic_energy": "F 96%", "motion": "bends TiF₆ groups"}, {"frequency_cm-1": 143, "symmetry": "Au (∥ c)", "relative_intensity": 2, "raman_active": false, "kinetic_energy": "F 87%", "motion": "bends TiF₆ groups"}, {"frequency_cm-1": 201, "symmetry": "Eu (⊥ c)", "relative_intensity": 28, "raman_active": false, "kinetic_energy": "F 48%, Ca 46%"}, {"frequency_cm-1": 209, "symmetry": "Au (∥ c)", "relative_intensity": 14, "raman_active": false, "kinetic_energy": "F 62%, Ca 33%", "motion": "bends TiF₆ groups"}, {"frequency_cm-1": 268, "symmetry": "Ag", "relative_intensity": null, "raman_active": true, "kinetic_energy": "F 100%", "motion": "bends TiF₆ groups"}, {"frequency_cm-1": 277, "symmetry": "Eg", "relative_intensity": null, "raman_active": true, "kinetic_energy": "F 100%", "motion": "bends TiF₆ groups"}, {"frequency_cm-1": 332, "symmetry": "Au (∥ c)", "relative_intensity": 2, "raman_active": false, "kinetic_energy": "F 38%, Ca 34%, Ti 27%", "motion": "bends TiF₆ groups"}, {"frequency_cm-1": 336, "symmetry": "Eu (⊥ c)", "relative_intensity": 6, "raman_active": false, "kinetic_energy": "F 42%, Ca 31%, Ti 28%", "motion": "bends TiF₆ groups"}, {"frequency_cm-1": 487, "symmetry": "Eg", "relative_intensity": null, "raman_active": true, "kinetic_energy": "F 100%", "motion": "stretches Ti–F antisymmetrically"}, {"frequency_cm-1": 546, "symmetry": "Eu (⊥ c)", "relative_intensity": 100, "raman_active": false, "kinetic_energy": "F 58%, Ti 42%", "motion": "stretches Ti–F antisymmetrically"}, {"frequency_cm-1": 549, "symmetry": "Au (∥ c)", "relative_intensity": 51, "raman_active": false, "kinetic_energy": "F 57%, Ti 43%", "motion": "stretches Ti–F antisymmetrically"}, {"frequency_cm-1": 645, "symmetry": "Ag", "relative_intensity": null, "raman_active": true, "kinetic_energy": "F 100%", "motion": "stretches Ti–F symmetrically"}]}, "structure": {"cell": {"a": 5.659, "c": 14.306}, "sites": [["Ca", "3a", 0, 0, 0], ["Ti", "3b", 0, 0, 0.5], ["F", "18f", 0.0326, 0.4457, 0.2422]], "relaxed_in": "r²SCAN", "starting_structure": "a calculated one from the Materials Project"}, "ground_state": {"method": "r²SCAN", "program": "dft", "energy_above_hull_meV_per_atom": 0, "magnetic_order": "none"}, "notes_on_the_results": {"notes": ["The Born charges, as means over directions and each element's atoms, are 2.69 for Ca, 4.47 for Ti and −1.19 for F. A line's dipole needn't follow from the mean Born charges, since their principal values run from −2.37 to −0.60 for F."]}, "run_times": {"this_property": ["r²SCAN DFPT Γ-point phonons, permittivity and Born charges with their ground state (8 atoms, 4×4×4 k-mesh, further k-points of its own for the field's response): 16 s on 16 vCPUs (Intel Xeon)."]}}